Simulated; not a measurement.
{"formula": "Mg2HgZnS4", "space_group": "I-42m", "property": "point defect", "of": {"defect": "Mn on Mg's site"}, "method": {"name": "r²SCAN supercell at one k-point, searched from several starting structures in PBEsol, corrected for its size, and set against HSE06's band edges", "program": "VASP 6.6.1, with our DFT code for the band edges and the permittivity, and pydefect 0.10.1 for the correction", "known_error": "Twenty-nine levels of Ti to Cu, nearly all in tetrahedral semiconductors, were 0.2 eV from measured ones on average, but both in gaps of over 3.5 eV were 0.8 too high; formation energies were 0.5 eV off for Schottky and Frenkel pairs, nearly all in halides, and a like calculation of neutral oxygen vacancies was 0.8 eV off."}, "notes": ["Charges from +3 to −1 were calculated, in a supercell of 48 atoms whose images lie 10.6 Å apart. There, at one mean-value k-point, away from Γ, VASP relaxed 23 defect structures with PBEsol, and then, with r²SCAN, the best at each charge that the defect held. A relaxation stops, often at its first step in the second functional, once it is predicted to gain under 4 meV more in the first or 8 meV in the second, and that gain is counted. One that runs out of steps may have up to 50 meV left. The size correction (after Kumagai and Oba) uses a static permittivity of 9.2 to 9.3 by axis.", "The remaining notes are on the crystal's structure and ground state.", "The gap in r²SCAN is typically 20 to 30% too narrow, by our tests."], "caution": "Some of these results are doubtful; see the notes after them.", "structure": {"cell": {"a": 5.691, "c": 11.155}, "sites": [["Mg", "4d", 0, 0.5, 0.25], ["Hg", "2a", 0, 0, 0], ["Zn", "2b", 0, 0, 0.5], ["S", "8i", 0.2326, 0.2326, 0.374]], "relaxed_in": "r²SCAN", "starting_structure": "a calculated one from the Alexandria database"}, "values": {"host_band_gap_eV": 2.79, "stable_charges": [2, 1, 0], "transition_levels": [{"charges": "+2/+1", "above_valence_band_eV": 0.08, "below_conduction_band_eV": 2.71}, {"charges": "+1/0", "above_valence_band_eV": 0.53, "below_conduction_band_eV": 2.26}], "formation_energy_with_fermi_level_at_valence_band_top_eV": {"+3": -0.3, "+2": -0.59, "+1": -0.5, "0": 0.02}, "formation_energy_with_fermi_level_in_mid_gap_eV": 0.02, "growth_for_these_energies": {"favours_the_defect": "most", "chemical_potentials_from_elements_at_0_K_eV": {"Mn": -1.76, "Mg": -2.87}, "in_equilibrium_with": ["the phases into which the crystal would decompose, in its place", "solid MgS from the Materials Project", "solid MnS from the Materials Project"]}, "unpaired_electrons": {"+2": 3, "+1": 4, "0": 5}, "capture_of_a_carrier": {"charge_before": 1, "captures": "electron", "zero_phonon_line_eV": 2.26, "relaxation_energy_eV": 0.4, "mean_phonon_energy_meV": 32, "huang_rhys_factor": null, "classical_barrier_to_nonradiative_capture_eV": null, "emission_peak_if_radiative_eV": 1.86, "emission_width_at_300_K_eV": 0.36}}, "ground_state": {"method": "r²SCAN", "program": "our DFT code", "energy_above_hull_meV_per_atom": 29, "magnetic_order": "none"}, "notes_on_the_results": {"notes": ["Aligned by the mean electrostatic potential, HSE06's valence-band top lies 0.43 eV below r²SCAN's, and its conduction-band bottom 0.18 eV above r²SCAN's, whose gap is 2.18 eV with the supercell's settings. These values leave out spin–orbit coupling, which hardly changes the ground state's gap. Unless it is said below, a deep level stays put while those edges move, so its depth changes by that edge's shift.", "At a charge of +2, with three unpaired electrons and 86% of the atoms' spin on one Mn, it has 4 S at 2.27 Å, where Mg had 4 S at 2.45 Å. At a charge of +1, with four unpaired electrons and 94% of the atoms' spin on one Mn, it has 4 S at 2.35 Å, where Mg had 4 S at 2.45 Å. At a charge of 0, with five unpaired electrons and 97% of the atoms' spin on one Mn, it has 4 S at 2.43 Å, where Mg had 4 S at 2.45 Å.", "These energies put the crystal 29 meV per atom above its competing phases of other formulas, which is within the functional's error, so it is taken as level with them, which narrows the chemical potentials' range or fixes them.", "At a charge of +1 the defect can capture an electron from the conduction-band bottom, which frees 2.26 eV. The atoms then move, by 2.5 amu^½ Å in mass-weighted distance, and give 0.40 eV to phonons, so the emission peaks at 1.86 eV. Of that relaxation, 0.16 eV is the correction for the cell's size, mostly for the ions' polarisation beyond it. The motion and its forces are only those within the cell. By the forces that set off that motion, the phonons' mean energy is 32 meV. That makes the band 0.27 eV wide at half its height in the cold, and 0.36 eV at 300 K. The classical barrier to capture and the Huang–Rhys factor are too sensitive to the small forces that were left on the initial structure to be given. Any error in HSE06's gap passes into these energies. Stiff modes rule the phonons' mean energy, so a Huang–Rhys factor made from it would be a lower bound. This isn't the light of a transition within Mn's own d or f shells, which wasn't calculated. In our tests in GaN, this method's emission peaks were 0.15 to 0.9 eV too low.", "Where Mn has a partly filled d or f shell, its levels are less sure, since r²SCAN misplaces such a shell. That near the valence-band top, and at so high a charge, (+2/+1) may not lie in the gap at all, given the error of the correction for the cell's size.", "Elemental Mn is taken as antiferromagnetic, body-centred cubic δ-Mn. That came out below α-Mn, the real form at room temperature, in the collinear magnetic orders that we calculated. With the Fermi level less than 0.50 eV above the valence-band top its energy is below zero, so it would form until it had pushed the Fermi level back.", "At a charge of +3, where it isn't stable, the last carriers may be the band's own, which only so small a cell holds near the defect. The size correction reaches 1.6 eV, so the energy at a charge of +3 is less sure. The level (+2/+1) lies inside r²SCAN's own valence band, and would leave the gap if it moved with that edge to HSE06's. Only the nearest neighbours are listed, so longer bonds may be left out. HSE06 often makes so wide a gap too narrow, by a few tenths of an eV or, in the widest, by over 2 eV, so levels may lie further from one edge or both than is given, and one just inside the true gap may be missed. The edges' error also passes into the formation energies of charged states, and of those with a shallow or localised carrier."]}, "run_times": {"this_property": ["Our DFT code, r²SCAN single point (8 atoms, 75 k-points): 4 s on 4 vCPUs (AMD EPYC).", "Our DFT code, HSE06 single point (8 atoms, 75 k-points): 25 s on 16 vCPUs (AMD EPYC).", "Our DFT code, r²SCAN single point with band energies (8 atoms, 5×5×5 k-mesh, bands at 4 k-points): 6 s on 4 vCPUs (AMD EPYC).", "Our DFT code, r²SCAN DFPT Γ-point phonons, permittivity and Born charges with their ground state (8 atoms, 75 k-points, further k-points of its own for the field's response): 23 s on 16 vCPUs (AMD EPYC).", "pydefect, finite-size charge corrections, 24 runs: 2 to 4 s each on 4 vCPUs, summing to 62 s.", "Its runs, timed or not, include those on the perfect crystal, and any on an element, but not those behind its hull of competing phases."]}}